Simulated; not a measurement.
{"formula": "SnO2", "space_group": "Pbcn", "property": "electronic permittivity and Born charges", "method": {"name": "HSE06 perturbation theory, with the ions held, on the structure from r²SCAN", "program": "dft", "known_error": "In our tests of HSE06 on 19 crystals without moments, the electronic permittivity was typically 2% from the measured one, and at worst 35% too low."}, "notes": ["The indices and the reflectance, at normal incidence, hold well below the gap and above the vibrations, and the polarisability is by Clausius and Mossotti's relation. A single permittivity is a mean over directions, and the single index and the reflectance follow from the mean electronic permittivity. The principal indices are listed lowest first, and the birefringence is their spread.", "Tensors have x along a and y in the plane of a and b, and a Born tensor is that of the atom at its site's listed position, with a row for each direction of the field.", "The structure's stability wasn't tested in HSE06.", "The values leave out spin–orbit coupling.", "The remaining notes are on the crystal's structure and ground state.", "The gap of an oxide of Zn, Cd, In or tetravalent Sn in r²SCAN is often half the real one."], "values": {"electronic_permittivity": 4.0, "refractive_index": 2.0, "principal_refractive_indices": [1.98, 1.995, 2.025], "birefringence": 0.045, "reflectance_below_the_gap": 0.111, "electronic_polarisability_Å3_per_formula_unit": 4.25, "electronic_permittivity_tensor": [[3.92, 0, 0], [0, 3.98, 0], [0, 0, 4.1]], "born_charges_e": [{"site": "Sn", "mean": 4.35, "tensor": [[4.22, 0, -0.19], [0, 4.35, 0], [-0.09, 0, 4.46]]}, {"site": "O", "mean": -2.17, "tensor": [[-2.11, -0.56, -0.45], [-0.63, -2.18, -0.01], [-0.39, 0.1, -2.23]]}]}, "measured": ["Measured on SnO2 (rutile, P42/mnm): electronic permittivity 3.9.", "Measured on SnO2 (P42/mnm): electronic permittivity 4.05 (average over crystal directions).", "Measured on SnO2 (P42/mnm): electronic permittivity 4.1 (approximate value).", "Measured on SnO2 (P42/mnm): refractive index 1.997 (at 589 nm).", "Measured on SnO2 (rutile, P42/mnm): refractive index 2.006.", "Measured on SnO2 (cassiterite, P42/mnm): size of the birefringence 0.096 (at 589 nm, mean value, natural mineral).", "Measured on SnO2 (cassiterite (tetragonal), P42/mnm): size of the birefringence 0.096.", "Measured on SnO2 (cassiterite (rutile), P42/mnm): size of the birefringence 0.097 (at 589 nm)."], "structure": {"cell": {"a": 4.731, "b": 5.744, "c": 5.239}, "sites": [["Sn", "4c", 0, 0.165, 0.25], ["O", "8d", 0.2298, 0.1077, 0.5789]], "relaxed_in": "r²SCAN", "starting_structure": "a calculated one from the Open Quantum Materials Database"}, "ground_state": {"method": "r²SCAN", "program": "dft", "energy_above_hull_meV_per_atom": 17, "magnetic_order": "none"}, "notes_on_the_results": {"notes": ["The remaining notes are on the crystal's structure and ground state.", "The crystal lies 17 meV per atom above another structure of this formula, one from the Materials Project in space group P4_2/mnm."]}, "run_times": {"this_property": ["HSE06 single point (12 atoms, 36 k-points): 27 s on 16 vCPUs (AMD EPYC).", "HSE06 DFPT permittivity and Born charges with their ground state (12 atoms, 36 k-points, 96-point k-mesh for the field's response in a reduced basis, 3×3×3 k-mesh for the exact exchange in that response): 22 min on 16 vCPUs (AMD EPYC).", "Together these used 6.1 vCPU-hours."]}}